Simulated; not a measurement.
{"material": "AlN with B on 4.17% of the cation sites, as a (0001) film at +3% biaxial strain", "wanted": "its permittivity, stiffness and piezoelectric constants", "series": ["AlN with 2 B on cation sites, in a cell of 48 formula units, as a film: the strain changes", "AlN with n B on cation sites, in a cell of 48 formula units, as a film at +3% strain: the number n changes"], "method": "Plane-wave PAW DFT in our DFT code, at 0 K, in a neutral periodic cell of 48 formula units, Al46B2N48, with a smooth cutoff centred at 570 eV (510 in HSE06). Structures were searched with the learned potential PET-MAD, and relaxed on the forces of r²SCAN+rVV10. The cations are in one fixed quasi-random arrangement. The film is a bulk cell with no surfaces, whose plane is held at this strain from the same composition's stress-free wurtzite phase (positive is tensile). Its height is free. Values in r²SCAN, PBEsol and LDA are each relaxed again in that functional, on its own lattice. Gaps are between the last filled and the first empty level on four k-points that include Γ, after a search for lower electronic states, and HSE06's are on the r²SCAN+rVV10 structures. Optical permittivities and Born charges are by perturbation theory, on k-points that our DFT code refines. The ions' harmonic response, the stiffness and the Berry phases are by finite differences on the k-point (¼, ¼, ¼).", "definitions": "Permittivities are relative and at fixed strain, stiffnesses are at fixed field, and piezoelectric constants are the proper ones. All are those of one domain, with no part from moving walls, hopping defects or a change of phase. Axis 3 is c, from a cation to the anion that it bonds along c, and the tensors are averaged about it. d33f = e33/C33 and e31f = e31 − e33·C13/C33 are a clamped film's, kt² = e33²/(e33² + ε₀·ε33·C33), and the sound speed is the longitudinal one at open circuit. Stiffnesses are the slopes of the stress in the strained state, and C13 is that of σ3. The effective polar frequency is that at which one vibration with all the Born charges' strength would give the ions' part of the permittivity. The shifts are means along axis 3, for a field or a strain along it, and linearity is tested only there. Coordinations are Hoppe's effective ones.", "known_errors": ["Mean errors of r²SCAN+rVV10 against measurements at room temperature, with marks that were set beforehand: undoped wurtzites' stiffness, 5% on 15 values (mark 10%); undoped wurtzites' piezoelectric constants, 17% on 6 values (mark 20%); undoped wurtzites' static permittivity, 8% on 5 values (mark 15%); AlScN's stiffness, 5% on 14 values (mark 10%) and 8% on 6 changes with doping (mark 50%); AlScN's piezoelectric constants e, 10% on 11 values (mark 20%) and 22% on 2 changes with doping (mark 50%); AlScN's piezoelectric constants d, 13% on 7 values (mark 30%); d33 in wurtzite alloys other than AlScN, 57% on 4 values (mark 30%), which misses; their gain in d33, 37% on 6 changes with doping (mark 50%); AlN alloys' coupling, 36% on 7 values (mark 30%) and 65% on 2 changes with doping (mark 50%), which misses; AlN alloys' sound speed, 6% on 5 values (mark 7%) and 20% on 3 changes with doping (mark 50%); AlN alloys' static permittivity, 19% on 8 values (mark 20%); wurtzites' optical permittivity, 12% on 11 values (mark 10%) and 37% on 5 changes with doping (mark 50%), which misses.", "For AlN and its alloys alone, the sizes were off by these amounts: static permittivity −35 to +15% (9 values); constants e −13 to +24% (14 values); constants d −22 to +28% (9 values); coupling −4 to +94% (7 values); stiffness −16 to +14% (19 values); optical permittivity −6 to −3% (3 values).", "Most alloys' measured values are films' or resonators', and laboratories differ by up to about half, so that error may not all be the method's. Strained films, GaN's piezoelectric constants and hosts other than AlN, GaN and ZnO weren't checked against measurements.", "Against denser k-meshes, in three alloys, the semilocal permittivities, stiffnesses and e33 moved by 0.2% at most, and the shears' e by under 2%.", "In 8 polar cells VASP, along our DFT code's patterns of shifts, differed on average by 12.6% in the ions' part of ε33, 1.2% in e33 and 0.3% in C33.", "In 12 nitride alloys, the standard deviation between two or three quasi-random arrangements was 0 to 8% in e33, 1 to 12% in d33f and 0 to 5% in ε33."], "phases": {"wurtzite": {"static_permittivity_33": {"r²SCAN+rVV10": 9.9, "r²SCAN": 9.9, "PBEsol": 10.68, "LDA": 10.39}, "static_permittivity_11": {"r²SCAN+rVV10": 8.77, "r²SCAN": 8.83, "PBEsol": 9.17, "LDA": 8.91}, "optical_permittivity_33": {"r²SCAN+rVV10": 4.45, "r²SCAN": 4.43, "PBEsol": 4.86, "LDA": 4.75}, "optical_permittivity_11": {"r²SCAN+rVV10": 4.33, "r²SCAN": 4.31, "PBEsol": 4.69, "LDA": 4.59}, "e33_C_per_m2": {"r²SCAN+rVV10": 2.13, "r²SCAN": 2.07, "PBEsol": 2.26, "LDA": 2.33}, "e31_C_per_m2": {"r²SCAN+rVV10": -0.41, "r²SCAN": -0.39, "PBEsol": -0.48, "LDA": -0.5}, "e15_C_per_m2": {"r²SCAN+rVV10": -0.03, "r²SCAN": -0.01, "PBEsol": -0.09, "LDA": -0.11}, "d33f_pm_per_V": {"r²SCAN+rVV10": 7.09, "r²SCAN": 6.86, "PBEsol": 8.29, "LDA": 8.2}, "e31f_C_per_m2": {"r²SCAN+rVV10": -1.18, "r²SCAN": -1.1, "PBEsol": -1.37, "LDA": -1.43}, "thickness_coupling_kt2_percent": {"r²SCAN+rVV10": 14.7, "r²SCAN": 14.0, "PBEsol": 16.5, "LDA": 17.2}, "C33_GPa": {"r²SCAN+rVV10": 301, "r²SCAN": 303, "PBEsol": 272, "LDA": 284}, "C11_GPa": {"r²SCAN+rVV10": 355, "r²SCAN": 353, "PBEsol": 332, "LDA": 349}, "C12_GPa": {"r²SCAN+rVV10": 99, "r²SCAN": 96, "PBEsol": 98, "LDA": 104}, "C13_GPa": {"r²SCAN+rVV10": 107, "r²SCAN": 105, "PBEsol": 107, "LDA": 113}, "C44_GPa": {"r²SCAN+rVV10": 133, "r²SCAN": 133, "PBEsol": 123, "LDA": 128}, "sound_speed_along_c_km_per_s": {"r²SCAN+rVV10": 10.56, "r²SCAN": 10.57, "PBEsol": 10.19, "LDA": 10.32}, "gap_eV": {"r²SCAN+rVV10": 4.31, "r²SCAN": 4.32, "PBEsol": 3.56, "LDA": 3.84, "HSE06": 5.05}, "lattice_constants_A": {"r²SCAN+rVV10": [3.175, 4.849], "r²SCAN": [3.179, 4.858], "PBEsol": [3.184, 4.851], "LDA": [3.159, 4.812]}, "what_explains_them_in_r²SCAN+rVV10": {"c_over_a": 1.527, "mean_u": 0.3896, "least_and_most_buckling_of_a_column_A": [0.51, 0.69], "volume_per_cation_site_A3": 21.17, "density_g_per_cm3": 3.163, "by_element": {"Al": {"coordination": 4.0, "bond_A": 1.914, "bader_charge_e": 2.5, "born_charge_11_33_e": [2.54, 2.74], "shift_against_N_pm_per_MV_per_cm": 0.24, "shift_against_N_pm_per_percent_of_strain": 1.2}, "B": {"coordination": 3.9, "bond_A": 1.685, "bader_charge_e": 2.15, "born_charge_11_33_e": [2.47, 2.28], "shift_against_N_pm_per_MV_per_cm": 0.18, "shift_against_N_pm_per_percent_of_strain": 0.18}, "N": {"coordination": 3.9, "bond_A": 1.897, "bader_charge_e": -2.48, "born_charge_11_33_e": [-2.54, -2.72]}}, "mean_stress_in_the_plane_GPa": 13.0, "effective_polar_frequency_11_33_per_cm": [611, 590], "ions'_part_of_the_permittivity_33": {"linear": 5.45, "between fields of ±1 MV/cm": 5.45}, "with_the_ions_clamped": {"e33_C_per_m2": -0.28, "C33_GPa": 427}, "ions'_part_of_e33_C_per_m2": {"linear": 2.41, "between strains of ±0.5%": 2.42}}}}, "changes": {"from": "AlN with B on 4.17% of the cation sites, as a (0001) film at 0% biaxial strain", "the wurtzite phase's static permittivity along c": {"r²SCAN+rVV10": 0.58, "r²SCAN": 0.55, "PBEsol": 0.74, "LDA": 0.72, "methods_agree_on_the_sign": "yes"}, "the wurtzite phase's e33, in C/m²": {"r²SCAN+rVV10": 0.66, "r²SCAN": 0.65, "PBEsol": 0.7, "LDA": 0.71, "methods_agree_on_the_sign": "yes"}, "the wurtzite phase's d33 with its plane clamped, in pm/V": {"r²SCAN+rVV10": 3.35, "r²SCAN": 3.23, "PBEsol": 3.99, "LDA": 3.93, "methods_agree_on_the_sign": "yes"}, "the wurtzite phase's thickness coupling kt², in %": {"r²SCAN+rVV10": 8.5, "r²SCAN": 8.1, "PBEsol": 9.4, "LDA": 9.7, "methods_agree_on_the_sign": "yes"}, "the wurtzite phase's C33, in GPa": {"r²SCAN+rVV10": -91, "r²SCAN": -89, "PBEsol": -90, "LDA": -95, "methods_agree_on_the_sign": "yes"}}, "r²SCAN+rVV10_structure_of_the_wurtzite_phase": {"cell_A": [[9.525, 0.0, 0.0], [0.0, 10.998, 0.0], [0.0, 0.0, 9.699]], "fractional_positions": {"Al": "0.0006 0.9983 0.9999; 0.1681 0.2480 0.9999; 0.9986 0.1661 0.2492; 0.1675 0.4147 0.2502; 0.0031 0.0012 0.4995; 0.1676 0.2441 0.5000; 0.9992 0.1665 0.7508; 0.1667 0.4158 0.7499; 0.0003 0.5003 0.0001; 0.1672 0.7519 0.9998; 0.9971 0.6661 0.2500; 0.1717 0.9185 0.2547; 0.0018 0.5003 0.5001; 0.1712 0.7529 0.4998; 0.9992 0.6676 0.7496; 0.1679 0.9174 0.7433; 0.3343 0.9988 0.9981; 0.4993 0.2498 0.9998; 0.3349 0.1606 0.2541; 0.5001 0.4206 0.2503; 0.4991 0.2454 0.5000; 0.3338 0.1650 0.7441; 0.5015 0.4173 0.7496; 0.3336 0.5000 0.9996; 0.5044 0.7493 0.0041; 0.3373 0.6652 0.2496; 0.4995 0.9162 0.2546; 0.3332 0.4988 0.5008; 0.4967 0.7526 0.4938; 0.3348 0.6670 0.7502; 0.4992 0.9157 0.7429; 0.6653 0.9992 0.9993; 0.8325 0.2514 0.0002; 0.6664 0.1676 0.2499; 0.8323 0.4225 0.2504; 0.6627 0.0019 0.5003; 0.8333 0.2513 0.4999; 0.6668 0.1668 0.7504; 0.8319 0.4186 0.7495; 0.6661 0.5055 0.0049; 0.8284 0.7475 0.0045; 0.8287 0.9133 0.2502; 0.6651 0.5018 0.4934; 0.8322 0.7498 0.4938; 0.6662 0.6670 0.7479; 0.8328 0.9152 0.7492", "B": "0.3340 0.0002 0.5084; 0.6657 0.6682 0.2594", "N": "0.9996 0.9964 0.1970; 0.1689 0.2467 0.1967; 0.9987 0.1667 0.4445; 0.1681 0.4130 0.4459; 0.9990 0.0000 0.6947; 0.1662 0.2489 0.6950; 0.9993 0.1662 0.9469; 0.1668 0.4156 0.9457; 0.0016 0.4999 0.1956; 0.1674 0.7517 0.1966; 0.0026 0.6688 0.4448; 0.1848 0.9259 0.4522; 0.0004 0.5004 0.6959; 0.1674 0.7496 0.6951; 0.9988 0.6681 0.9471; 0.1681 0.9177 0.9400; 0.3358 0.9972 0.1907; 0.4991 0.2513 0.1966; 0.3338 0.1472 0.4519; 0.4981 0.4138 0.4450; 0.3340 0.9996 0.6747; 0.5006 0.2503 0.6950; 0.3342 0.1646 0.9408; 0.5020 0.4175 0.9468; 0.3326 0.4997 0.1947; 0.5177 0.7431 0.2032; 0.3330 0.6650 0.4441; 0.4823 0.9261 0.4513; 0.3335 0.4998 0.6965; 0.5009 0.7489 0.6893; 0.3353 0.6678 0.9473; 0.4992 0.9151 0.9408; 0.6647 0.0001 0.1961; 0.8318 0.2535 0.1956; 0.6674 0.1673 0.4451; 0.8339 0.4185 0.4450; 0.6669 0.0003 0.6951; 0.8332 0.2512 0.6960; 0.6665 0.1664 0.9460; 0.8312 0.4190 0.9467; 0.6657 0.5192 0.2030; 0.8150 0.7407 0.2023; 0.6644 0.6692 0.4251; 0.8324 0.9175 0.4450; 0.6662 0.5019 0.6899; 0.8320 0.7491 0.6903; 0.6660 0.6672 0.9408; 0.8328 0.9145 0.9467"}}, "run_times": ["one phase's search with PET-MAD, and its r²SCAN+rVV10 relaxations in our DFT code (96 atoms): 122 s on 4 vCPUs (AMD EPYC).", "one phase's search with PET-MAD, and its r²SCAN+rVV10 relaxations in our DFT code (96 atoms): 98 s on 8 vCPUs (AMD EPYC).", "one phase's r²SCAN+rVV10 relaxations in our DFT code as a clamped film, with starts and steps from PET-MAD (96 atoms): 132 s on 4 vCPUs (AMD EPYC).", "r²SCAN+rVV10 relaxations and responses to fields and strains, for 1 phase, in our DFT code (96 atoms): 897 s on 8 vCPUs (AMD EPYC).", "the phases relaxed again in r²SCAN, in our DFT code, with steps from PET-MAD (96 atoms): 65 s on 4 vCPUs (AMD EPYC).", "r²SCAN relaxations and responses to fields and strains, for 1 phase, in our DFT code (96 atoms): 473 s on 8 vCPUs (AMD EPYC).", "the phases relaxed again in PBEsol, in our DFT code, with steps from PET-MAD (96 atoms): 69 s on 4 vCPUs (AMD EPYC).", "PBEsol relaxations and responses to fields and strains, for 1 phase, in our DFT code (96 atoms): 450 s on 8 vCPUs (AMD EPYC).", "the phases relaxed again in LDA, in our DFT code, with steps from PET-MAD (96 atoms): 51 s on 4 vCPUs (AMD EPYC).", "LDA relaxations and responses to fields and strains, for 1 phase, in our DFT code (96 atoms): 291 s on 8 vCPUs (AMD EPYC).", "HSE06 single points in our DFT code, with a search for lower electronic states (96 atoms): 16 s on one H200."]}